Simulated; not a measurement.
{"formula": "Ba3Mg7Au4", "space_group": "C2/m", "property": "relaxed structure and formation energy", "method": {"name": "r²SCAN", "program": "our DFT code", "known_error": "On alloys and other crystals with few anions or none in our tests, it missed measured formation enthalpies by 0.05 eV per atom and volumes by 1.5% on average. Its competing phases and elements may have used any of our builds. Put on one zero, their energies agreed within 0.13 meV per atom in nine of ten, but about one magnetic run in fifty ended in another state."}, "notes": ["A learned potential took the relaxation's first steps, and DFT finished it. No distortion of lower symmetry was looked for, except any that an order of spins or orbitals brings, so the crystal may be unstable against one.", "The values with spin–orbit coupling rest on a further run, with no atom moved. All the others leave it out. In our tests on six compounds, our DFT code and VASP differed by 0.01 eV per atom on average in the coupling's effect on the formation energy.", "The hull is built from a list of measured and predicted phases of these elements, in the same method. Most of those were relaxed by a learned potential and then loosely by DFT, which in a few left the potential's cell as it was.", "In our tests the cohesive energies of 22 transition metals missed by 0.4 eV per atom on average, and a compound carries its elements' errors in proportion.", "The states at the Fermi level are averaged over about 0.1 eV.", "A label such as Ba1 counts that element's sites, in the structure's order.", "The formation energy is relative to bcc Ba, hcp Mg and fcc Au.", "Our list of phases has no other structure of this formula, so none was compared."], "values": {"formation_energy_eV_per_atom": -0.471, "energy_above_hull_meV_per_atom": 52, "cohesive_energy_eV_per_atom": 2.74, "band_gap_eV": 0.0, "states_at_fermi_level_per_eV_per_atom": 0.61, "unenhanced_sommerfeld_coefficient_mJ_per_K2_per_mol_of_atoms": 1.45, "density_g_per_cm3": 6.19, "volume_Å3_per_atom": 26.25, "magnetic_order": "none", "formation_energy_with_spin_orbit_eV_per_atom": -0.483, "band_gap_with_spin_orbit_eV": 0.0, "states_at_fermi_level_with_spin_orbit_per_eV_per_atom": 0.59, "dimensions_of_bonding": 3, "is_polar": false, "nearest_neighbours_Å": {"Mg–Au": 2.79, "Ba–Au": 3.36}, "neighbours": {"Ba1": "6 Au (2 at 3.41 and 4 at 3.60 Å) and 10 Mg (4 at 3.85, 2 at 3.87 and 4 at 3.92 Å)", "Ba2": "4 Au (2 at 3.36 and 2 at 3.38 Å) and 10 Mg at 3.46 to 3.77 Å", "Mg1": "2 Au at 2.97 Å, 6 Mg (4 at 3.25 and 2 at 3.40 Å) and 4 Ba at 3.69 Å [distorted cuboctahedron]", "Mg2": "3 Au (2 at 2.80 and 1 at 2.94 Å), 5 Mg (2 at 3.25 and 3 at 3.40 Å) and 4 Ba (1 at 3.51, 2 at 3.61 and 1 at 3.87 Å)", "Mg3": "4 Au (2 at 2.84, 1 at 3.05 and 1 at 3.10 Å), 3 Mg (1 at 3.13 and 2 at 3.54 Å) and 5 Ba (2 at 3.46, 1 at 3.48 and 2 at 3.85 Å)", "Mg4": "3 Au (1 at 2.79 and 2 at 2.94 Å), 5 Mg (1 at 3.13 and 4 at 3.25 Å) and 4 Ba (1 at 3.57, 1 at 3.77 and 2 at 3.92 Å)", "Au1": "6 Mg at 2.84 to 3.05 Å and 3 Ba (2 at 3.36 and 1 at 3.41 Å)", "Au2": "5 Mg at 2.79 to 3.10 Å and 4 Ba (2 at 3.38 and 2 at 3.60 Å)"}, "lowest_mixture_of_other_formulas": [{"formula": "BaMg4Au2", "space_group": "P4_2/mnm", "share_of_atoms": 0.5, "formation_energy_eV_per_atom": -0.519, "structure_is_from": "Alexandria"}, {"formula": "BaMg2Au", "space_group": "Cmcm", "share_of_atoms": 0.429, "formation_energy_eV_per_atom": -0.483, "structure_is_from": "OQMD"}, {"formula": "BaAu", "space_group": "Pnma", "share_of_atoms": 0.071, "formation_energy_eV_per_atom": -0.789, "structure_is_from": "the Materials Project"}], "energy_above_that_mixture_meV_per_atom": 52}, "structure": {"cell": {"a": 17.618, "b": 4.632, "c": 10.868, "beta": 124.02}, "sites": [["Ba", "2a", 0, 0, 0], ["Ba", "4i", 0.3043, 0, 0.2919], ["Mg", "2c", 0, 0, 0.5], ["Mg", "4i", 0.1647, 0, 0.4286], ["Mg", "4i", 0.3216, 0, 0.9881], ["Mg", "4i", 0.491, 0, 0.7013], ["Au", "4i", 0.1141, 0, 0.8295], ["Au", "4i", 0.3396, 0, 0.7205]], "relaxed_in": "r²SCAN", "before_relaxation": {"source": "a calculated one from the Alexandria database", "space_group": "C2/m", "cell": {"a": 17.698, "b": 4.704, "c": 10.858, "beta": 124.09}, "sites": [["Ba", "2a", 0, 0, 0], ["Ba", "4i", 0.3054, 0, 0.295], ["Mg", "2c", 0, 0, 0.5], ["Mg", "4i", 0.1621, 0, 0.4264], ["Mg", "4i", 0.3216, 0, 0.9856], ["Mg", "4i", 0.4922, 0, 0.7015], ["Au", "4i", 0.1144, 0, 0.8297], ["Au", "4i", 0.3402, 0, 0.7205]]}}, "notes_on_the_results": {"notes": ["The relaxed crystal is itself among the listed phases, one from Alexandria.", "No moments survive from a start with parallel spins. The first, coarse run had moments, which died in the relaxation."]}, "run_times": {"relaxation_and_ground_state": ["The learned potential PET-MAD, first guess at the structure, which DFT may not use (14 atoms): 9 s on 4 vCPUs (AMD EPYC).", "Our DFT code, r²SCAN single point, 2 runs (14 atoms): 23 s (96 k-points, light settings) and 39 s (36 k-points, spin-polarised) on 4 vCPUs (Intel Xeon).", "Our DFT code, r²SCAN single point, 2 runs (14 atoms): 16 s (96 k-points, spin-polarised, light settings) and 17 s (288 k-points) on 16 vCPUs.", "Our DFT code, r²SCAN relaxation, 3 runs (14 atoms): from 39 s (120 k-points, spin-polarised, 4 steps) to 41 s (288 k-points, 5 steps) on 16 vCPUs, summing to 2.0 min.", "Our DFT code, r²SCAN single point with band energies (14 atoms, 135 k-points, bands at 178 k-points): 24 s on 16 vCPUs (AMD EPYC).", "Our DFT code, r²SCAN single point with density of states (14 atoms, 81 k-points, 648-point k-mesh for the density of states): 19 s on 16 vCPUs (Intel Xeon).", "Our DFT code, r²SCAN+SOC single point with density of states (14 atoms, 81 k-points, 648-point k-mesh for the density of states): 71 s on 16 vCPUs (AMD EPYC).", "Together these used 76 vCPU-minutes."]}}